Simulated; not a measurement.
{"formula": "CaHgO2", "space_group": "R-3m", "property": "Seebeck coefficient against doping and temperature", "of": {"carriers": "holes"}, "method": {"name": "Boltzmann equation at a constant relaxation time, on HSE06's bands with spin–orbit coupling, as our own script fitted them to its levels and r²SCAN's", "program": "The DFT code and BoltzTraP2 26.3.1", "known_error": "In our only tests with gaps over 1 eV in r²SCAN, on three oxides and TiCoSb, whose gaps reach 2.2 eV, it fell short of all 14 measured coefficients, typically by a third."}, "notes": ["BoltzTraP2 interpolated the bands from 300 k-points that symmetry leaves distinct, and misses further points near the edges by about 1 meV.", "Each mass is that of one parabolic band with as many holes and the same conductivity or Seebeck coefficient.", "The values without an axis are for grains of all orientations side by side.", "While one sign of carrier conducts, the coefficient depends on how the relaxation time changes with energy, and not on its length. The second set of values has scattering in proportion to the density of states, which in doped crystals missed measurements by more, nearly always falling short, and sometimes had the wrong sign.", "Doping only moves the Fermi level in the static crystal's bands, which is crude at 10²¹ per cm³. Phonon drag and polarons are left out, and whether the crystal can be so doped or so heated isn't calculated.", "The remaining notes are on the crystal's structure and ground state.", "The gap in r²SCAN is typically 20 to 30% too narrow, by our tests."], "structure": {"cell": {"a": 3.575, "c": 18.699}, "sites": [["Ca", "3a", 0, 0, 0], ["Hg", "3b", 0, 0, 0.5], ["O", "6c", 0, 0, 0.3949]], "relaxed_in": "r²SCAN", "starting_structure": "a calculated one from the Materials Project"}, "values": {"net_doping_per_cm3": [1e+18, 1e+19, 1e+20, 1e+21], "seebeck_coefficient_microvolt_per_K": {"300 K": [560, 365, 190, 81], "600 K": [692, 495, 304, 145], "900 K": [764, 566, 371, 192]}, "seebeck_coefficient_with_scattering_by_density_of_states_microvolt_per_K": {"300 K": [477, 282, 113, 41], "600 K": [594, 396, 209, 76], "900 K": [666, 468, 275, 110]}, "seebeck_coefficient_by_axis_microvolt_per_K": {"a": {"300 K": [548, 353, 181, 82], "600 K": [687, 489, 300, 144], "900 K": [761, 563, 368, 190]}, "c": {"300 K": [570, 374, 196, 81], "600 K": [696, 499, 306, 145], "900 K": [767, 569, 373, 193]}}, "conductivity_over_relaxation_time_1e18_per_ohm_m_s": {"300 K": [0.019, 0.19, 1.8, 16], "600 K": [0.017, 0.17, 1.7, 16], "900 K": [0.016, 0.16, 1.5, 15]}, "conductivity_over_relaxation_time_by_axis_1e18_per_ohm_m_s": {"a": {"300 K": [0.012, 0.12, 1.1, 9.4], "600 K": [0.01, 0.1, 0.98, 9.1], "900 K": [0.009, 0.09, 0.89, 8.3]}, "c": {"300 K": [0.033, 0.33, 3.2, 30], "600 K": [0.031, 0.31, 3.1, 29], "900 K": [0.029, 0.29, 2.8, 27]}}, "fermi_level_below_the_valence_band_top_eV": {"300 K": [-0.1, -0.04, 0.03, 0.17], "600 K": [-0.27, -0.15, -0.02, 0.15], "900 K": [-0.47, -0.29, -0.11, 0.11]}, "conductivity_mass_in_electron_masses": {"300 K": [1.5, 1.5, 1.6, 1.7], "600 K": [1.7, 1.7, 1.7, 1.8], "900 K": [1.8, 1.8, 1.8, 1.9]}, "seebeck_mass_in_electron_masses": {"300 K": [1.7, 1.7, 1.9, 2.8], "600 K": [2.3, 2.3, 2.4, 2.9], "900 K": [2.7, 2.7, 2.8, 3.0]}, "highest_power_factor_over_relaxation_time_1e10_W_per_m_K2_s": {"300 K": 11, "600 K": 33, "900 K": 54}, "doping_at_that_power_factor_per_cm3": {"300 K": 1e+21, "600 K": 1e+21, "900 K": 1e+21}, "seebeck_coefficient_at_that_power_factor_microvolt_per_K": {"300 K": 81, "600 K": 145, "900 K": 192}, "with_a_coefficient_of_at_least_100_microvolt_per_K": {"highest_power_factor_over_relaxation_time_1e10_W_per_m_K2_s": {"300 K": 10}, "doping_at_that_power_factor_per_cm3": {"300 K": 6e+20}, "seebeck_coefficient_at_that_power_factor_microvolt_per_K": {"300 K": 101}}, "gap_of_these_bands_eV": 3.74}, "ground_state": {"method": "r²SCAN", "program": "dft", "energy_above_hull_meV_per_atom": 0, "magnetic_order": "none"}, "notes_on_the_results": {"notes": ["The bands are r²SCAN's, corrected by a fit to HSE06's own levels at 60 k-points. Near the edges the fit misses a point that is left out of it by about 1 meV, on average.", "The bands have a gap of 3.74 eV, against a gap of 2.80 eV in r²SCAN with spin–orbit coupling.", "Within 0.3 eV of their top, the valence bands have maxima at the zone-boundary point k = (0, 0, 1.5) (one valley) and at the zone-boundary point k = (0, 0, 1.5) (one valley, 0.10 eV lower). Here k is in the reciprocal axes of the conventional cell. Valleys with a barrier of under 15 meV between them count as one.", "The highest power factor is sought among the dopings of 10¹⁷ to 10²¹ per cm³ that give the coefficient the carriers' own sign, and leave the Fermi level within 0.5 eV of the gap. At 300, 600 and 900 K it is still rising at one of those limits. At 300 K its coefficient is under 100 μV/K in size, so the carriers' own conduction of heat would leave a poor thermoelectric."]}, "run_times": {"this_property": ["r²SCAN+SOC single point with band energies, 5 runs (4 atoms, 196 k-points): from 8 s (bands at 12 k-points) to 22 s (bands at 98 k-points) on 4 vCPUs, summing to 65 s.", "r²SCAN+SOC single point with band energies (4 atoms, 196 k-points, bands at 155 k-points): 9 s on 16 vCPUs (AMD EPYC).", "Gaussian-process model of a hybrid's correction to the bands, 3 runs: 1 to 2 s each on 4 vCPUs (AMD EPYC), summing to 5 s.", "HSE06+SOC single point with band energies, 2 runs (4 atoms, 81 k-points, light settings): 27 s (bands at 28 k-points) and 27 s (bands at 20 k-points) on 16 vCPUs (AMD EPYC).", "BoltzTraP2, band interpolation and Boltzmann transport (4 atoms, 5 bands, 300 irreducible k-points): 7 s on 4 vCPUs (AMD EPYC).", "BoltzTraP2, band interpolation and search for valleys (4 atoms, 5 bands, 300 irreducible k-points): 5 s on 4 vCPUs (AMD EPYC).", "Together these used 22 vCPU-minutes."]}}